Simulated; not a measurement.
{"formula": "Yb2Te4SO14", "space_group": "P-1", "property": "effective masses", "method": {"name": "r²SCAN without spin–orbit coupling or phonons, as the bare bands' conductivity masses, averaged over each edge's carriers at 300 K", "program": "The DFT code and BoltzTraP2 26.3.1"}, "notes": ["A carrier's mass is the harmonic mean over directions.", "The distance to the next band is the least at one k-point, among the states within 0.1 eV of the edge.", "Spin–orbit coupling on its heavy atoms can change the masses markedly.", "The moments are held in their order, which a real crystal may have lost at 300 K. Another order, even of nearly the same energy, can halve or double a heavy mass.", "Values are capped at 50 mₑ. A heavier mass is only rough, and the interpolation's noise can make it far too light.", "Coordinates of k are in the reciprocal axes of the conventional cell.", "The remaining notes are on the crystal's structure and ground state.", "r²SCAN binds trivalent Yb too weakly, by about 0.6 eV for each Yb atom beyond its usual error, and divalent YbCl₂ by 0.4, in our tests against measurement. It also puts Yb's filled 4f levels too high, which narrows the gap of a compound of divalent Yb or closes it.", "Beside the open 4f shell of trivalent Ce, Eu or Yb, the gap in r²SCAN usually opens at the 4f levels, and was 4 to 8 times too narrow in our tests on five oxides.", "r²SCAN can choose the wrong magnetic order, or give one to a crystal that really has none."], "caution": "Some of these results are doubtful; see the notes after them.", "structure": {"cell": {"a": 6.779, "b": 9.335, "c": 9.853, "alpha": 90.35, "beta": 72.73, "gamma": 89.09}, "sites": [["Yb", "2i", 0.1313, 0.1957, 0.4218], ["Yb", "2i", 0.2486, 0.9797, 0.7191], ["Te", "2i", 0.1247, 0.2516, 0.0428], ["Te", "2i", 0.2686, 0.8997, 0.2135], ["Te", "2i", 0.4263, 0.6374, 0.8561], ["Te", "2i", 0.4433, 0.6965, 0.4582], ["S", "2i", 0.0168, 0.4533, 0.7142], ["O", "2i", 0.0182, 0.3785, 0.5815], ["O", "2i", 0.024, 0.9244, 0.3675], ["O", "2i", 0.0869, 0.4038, 0.2815], ["O", "2i", 0.0854, 0.123, 0.1967], ["O", "2i", 0.0942, 0.6274, 0.1592], ["O", "2i", 0.1757, 0.1102, 0.9053], ["O", "2i", 0.2224, 0.8136, 0.5625], ["O", "2i", 0.2245, 0.783, 0.8784], ["O", "2i", 0.2336, 0.4763, 0.7137], ["O", "2i", 0.3517, 0.1658, 0.5649], ["O", "2i", 0.3981, 0.7355, 0.2767], ["O", "2i", 0.4103, 0.0294, 0.2949], ["O", "2i", 0.4251, 0.2523, 0.0437], ["O", "2i", 0.4351, 0.3174, 0.332]], "relaxed_in": "r²SCAN", "starting_structure": "a measured one from the Crystallography Open Database"}, "values": {"electron_mass_mₑ": "over 50", "electron_masses_by_direction_mₑ": {"at 3° from a": "over 50", "at 6° from the normal to the ab plane": "over 50", "at 5° from the normal to the ac plane": "over 50"}, "electron_density_of_states_mass_mₑ": 22, "effective_density_of_conduction_states_at_300_K_per_cm3": 2.5e+21, "conduction_bottom_at": "Γ", "distance_to_the_next_conduction_band_of_its_spin_eV": 0.27, "hole_mass_mₑ": 9.1, "hole_masses_by_direction_mₑ": {"at 22° from [1−11]": 5.8, "at 13° from [110]": 10, "at 22° from the normal to the ab plane": 18}, "hole_density_of_states_mass_mₑ": 8.3, "effective_density_of_valence_states_at_300_K_per_cm3": 6e+20, "valence_top_at": "zone-boundary point k = (0, 0.5, −0.5)", "distance_to_the_next_valence_band_of_its_spin_eV": 0.03}, "ground_state": {"method": "r²SCAN", "program": "dft", "energy_above_hull_meV_per_atom": 0, "magnetic_order": "antiferromagnetic", "kind_of_order_is_decided_in_this_method": false}, "notes_on_the_results": {"notes": ["The conduction band comes within 0.02 eV of its bottom at the zone-boundary point k = (0, 0.5, −0.5) too.", "Electrons, whose edge lies at Γ: 240 mₑ at 3° from a, 1800 at 6° from the normal to the ab plane and 5900 at 5° from the normal to the ac plane, with a harmonic mean of 610. Their band comes within 0.02 eV of that edge at the zone-boundary point k = (0, 0.5, −0.5), where the gap counts as direct. Their density-of-states mass, with all bands and valleys, is 21.6 mₑ. At the edge's own wavevector, the next band of its spin lies 0.29 eV higher. Among the states within 0.1 eV of the edge, that vertical distance falls to about 0.27 eV.", "The gap of these bands, 0.53 eV, is well under HSE06's, 3.81, so their edges may be other states than the real ones, or have other shapes.", "The remaining notes are on the crystal's structure and ground state.", "The magnetic order is undecided, since the lowest states are too close to rank with confidence.", "The ground state's band edges weren't searched for again with spin–orbit coupling, so its gap with that may be too wide."], "on_the_method": {"known_error": "We have no test on magnets or on bands as narrow as its electrons' and holes', whose masses depend strongly on the functional, and whose real carriers often hop as small polarons."}}, "run_times": {"this_property": ["r²SCAN single point with band energies, 8 runs (42 atoms, 72 k-points, spin-polarised): from 2.0 min (bands at 1 k-point) to 6.5 min (bands at 160 k-points) on 16 vCPUs (AMD EPYC), summing to 39 min.", "BoltzTraP2, band interpolation and Boltzmann transport (42 atoms, 22 bands, 311 irreducible k-points): 6 s on 4 vCPUs (Intel Xeon).", "Together these used 10 vCPU-hours."]}}